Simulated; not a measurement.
{"formula": "Sr2PI", "space_group": "R-3m", "property": "spin–orbit splittings at the band edges", "method": {"name": "r²SCAN with spin–orbit coupling", "program": "dft", "known_error": "In our tests on 11 semiconductors with no atom heavier than tellurium, r²SCAN's split-off energies were typically 5% under the measured ones (in Carrier and Wei, arXiv:cond-mat/0403409), while its gaps are usually too narrow, and its spin splittings have had only one test against measurement (Sakano et al., arXiv:1205.3005)."}, "notes": ["The bands, and so the gap, were made self-consistent with spin–orbit coupling, with no atom moved.", "The crystal has an inversion, which with time reversal keeps every level twofold, so no band's spins are split.", "Coordinates of k are in the reciprocal axes of the conventional cell.", "The remaining notes are on the crystal's structure and ground state.", "The gap in r²SCAN+rVV10 is typically 20 to 30% too narrow, by our tests."], "values": {"r²SCAN_gap_without_the_coupling_eV": 1.87, "r²SCAN_gap_with_the_coupling_eV": 1.84, "valence_top_at": "Γ", "conduction_bottom_at": "zone-boundary point k = (0, 0.5, 1)", "valence_spin_splitting_meV": 0, "valence_spin_splitting_coefficient_α_eV_Å": 0, "conduction_spin_splitting_meV": 0, "conduction_spin_splitting_coefficient_α_eV_Å": 0}, "structure": {"cell": {"a": 4.507, "c": 23.28}, "sites": [["Sr", "6c", 0, 0, 0.2681], ["P", "3a", 0, 0, 0], ["I", "3b", 0, 0, 0.5]], "relaxed_in": "r²SCAN+rVV10", "starting_structure": "a calculated one, made by putting other elements into a structure from the Materials Project or the Crystallography Open Database and relaxing it with the learned potential PET-OMat"}, "ground_state": {"method": "r²SCAN+rVV10", "program": "dft", "energy_above_hull_meV_per_atom": 0, "magnetic_order": "none"}, "notes_on_the_results": {"notes": ["Without the coupling, neither edge is a threefold level that lies clear of the other bands, so no split-off energy is given."]}, "run_times": {"this_property": ["r²SCAN single point, 2 runs (4 atoms): 5 s (64 k-points) and 7 s (256 k-points) on 4 vCPUs (Intel Xeon).", "r²SCAN single point with band energies, 2 runs (4 atoms, 64 k-points): 6 s (bands at 8 k-points) and 7 s (bands at 50 k-points) on 4 vCPUs (Intel Xeon).", "r²SCAN+SOC single point with band energies (4 atoms, 64 k-points, with a search for the band edges over many further k-points): 6 s on 16 vCPUs (Intel Xeon).", "Together these used 3.3 vCPU-minutes."]}}